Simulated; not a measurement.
{"reaction": "[Zn(H₂O)₆]²⁺ + CH₄N₂O ⇌ [Zn(CH₄N₂O)(H₂O)₅]²⁺ + H₂O", "what": "Binding of CH₄N₂O, to give Zn(II) with 1 × urea, at a net charge of +2", "ligand": {"name": "urea", "as_a_neutral_molecule": "CH₄N₂O", "SMILES_without_its_movable_protons,_and_with_its_donors_numbered": "[NH2:2]C([NH2:3])=[O:1]"}, "about": "An equilibrium in water at 25 °C and infinite dilution, of the sort that decides what wet etches, cleans and polishes dissolve and keep in solution. A complex here has one central atom, and is given in its lowest form found, with whatever number of bound waters that has. Ions and ligands are crossed to fill series, so many of these species would really precipitate, polymerise or react further, or form too slowly to be seen, and none of that is considered.", "series": ["Binding of CH₄N₂O, to give M(II) with 1 × urea, at a net charge of +2", "Binding of L, with a charge of 0, to give Zn(II) with 1 × L, at a net charge of +2", "Binding of CH₄N₂O, to give Zn(II) with n × urea, at a net charge of +2"], "method": {"solvent": "There are two models of the water, both inside a continuum. The fuller one gives each solute 12 explicit outer waters, beyond any that are bound to its centre. The other has no outer waters. The continuum has no hydrogen bonds, and hydrates small or highly charged ions too weakly, so without outer waters a reaction that neutralises charge is often too favourable by many powers of ten.", "structures": "The learned potential OrbMol-v2, with a cheap continuum and corrections from DFT, searched the number of bound waters, the donors, the protons' places, the shape and the conformation. The lowest forms were then relaxed in B3LYP-D4 by PySCF, in C-PCM water with SMD's radii, with def2-SVP on H to F, def2-TZVP on heavier atoms (less the main groups' f functions), and diffuse functions on N, chalcogens and halogens. They were ranked by their free energy in ωB97M-V, the main method, less 8 kJ/mol for each bound water, which is our estimate of its gain from outer waters. The lowest was given outer waters, as were any close second and any likely form with one or two more bound waters, which may last only among outer ones. The lowest of those was then taken, by that method and the potential's vibrations, or by DFT's own where those were in doubt. It's used in every method. The model with no outer waters uses the form from which that cluster was begun, which needn't be its own lowest. Except under its clusters, a species is described below as it is with no outer waters.", "outer_waters": "The learned potential searched about 250 arrangements of the outer waters on that form, and B3LYP-D4 relaxed the whole of the likeliest cluster in which the solute keeps its protons and ligands. Its vibrations are from one-sided differences of DFT's forces, less the potential's estimate of their anharmonic error. A solute X has the chemical potential of X(H₂O)₁₂, less that of (H₂O)₁₂ at a twelfth of the liquid's concentration. One minimum so stands for the liquid's many arrangements. Bound waters may come off as it relaxes, which leaves more than 12 outer ones, and those further ones are subtracted at water's own chemical potential. The solute's conformation isn't searched again among the waters, so it may keep an inner hydrogen bond that they would really open. A free ligand, or an ion with only water's ligands, usually has the mean of two or three independent searches. Any CCSD(T) value with outer waters is ωB97M-V's, plus what CCSD(T) changes in the reaction without them, in which each proton is for this counted as H₃O⁺ less H₂O. There is none if a species has another form among the waters.", "free_energies": "All methods share the terms for nuclear motion: a rigid rotor with B3LYP-D4's unscaled harmonic vibrations, from differences of its forces, with Grimme's free-rotor entropy for modes under about 100 cm⁻¹. Small imaginary wavenumbers, which waters' nearly free turns often give, count as real. The terms include the spin's multiplicity and the symmetry number, which for a complex and its clusters is that of its donors on the nearest ideal polyhedron, halved if it's chiral and its ligand isn't. A linear complex has the whole molecule's, if that is larger. Other forms, conformers and orbital degeneracy aren't counted. Solutes are at 1 mol/L, and water is the pure liquid.", "energies": "Final energies are single points by PySCF, in the def2-TZVPD basis with density fitting, in SMD's continuum of water at 25 °C, with SMD18's radii for Br and I and at least 2 Å for each metal. Elements past Kr have def2's scalar-relativistic core potentials, and there is no other relativity, no spin–orbit coupling and no counterpoise correction. The second continuum is C-PCM, with 1.2 times the van der Waals radii (1.32 Å for H, and at least 2.4 Å for metals) and no surface tensions. The values in a vacuum are on the same structures. There most ions with two or more negative charges don't bind their last electrons, which only the basis holds in. CCSD(T) is a composite estimate of its basis limit in a vacuum, with ωB97M-V's solvation energy added: Hartree–Fock in quadruple zeta, MP2's correlation extrapolated from triple and quadruple zeta (both by PySCF), and Psi4's DLPNO-CCSD(T) less its local MP2 in triple zeta, with its normal cut-offs, but for a tight one on pairs and looser ones on triples. The bases are jun-cc-pV(n+d)Z for H, B to F and Al to Cl, cc-pwCVnZ for the d block, and aug-cc-pwCVnZ less its highest diffuse shell for the heavier p block, with core potentials from Cu on. The d block's outer cores and the heavier p block's d shells are correlated, and other cores are frozen. On 14 small reactions of ours, the local approximation was 0.014 eV (0.6% of their mean size) from canonical CCSD(T) on average, and at most 0.04 eV (3%), and bound every complex a little too weakly.", "water": "With outer waters, a water molecule's chemical potential is the step from (H₂O)₁₂ to (H₂O)₁₃, by the means of about 16 searches of each. Without them, it's that of one molecule in the continuum, at 55.34 mol/L.", "properties": "Charges, spins and Wiberg's bond orders are of ωB97M-V's orbitals in SMD, in intrinsic atomic orbitals that are built on the free atoms' Hartree–Fock orbitals. The frontier levels are that calculation's too, where the lowest empty one is often a diffuse state, and the dipole is about the centre of mass.", "tests": "Of 464 species that were searched again with twice the starts, 13 came out over 14 kJ/mol lower with outer waters, which is 2.5 powers of ten in a constant, and 13 as much higher. The largest fall was 25 kJ/mol. Of 925 searches of outer waters on ions that had several, 1 ended over 25 kJ/mol above their middle one, or the lower of two. Such a stray is left out, but wouldn't be noticed in a complex with a ligand, which nearly always has only one. In 189 reactions with no outer waters, ωB97M-V/def2-QZVPPD was 2.9 kJ/mol from the main method on average (4.2% of their free energies' mean size). In 189 reactions with no outer waters, ωB97M-V by Psi4 was 0.9 kJ/mol from the main method on average (1.3% of their free energies' mean size).", "runs": "The runs below include those on rival forms, whose warnings needn't apply to the forms that are used."}, "results": [{"model": "with 12 outer waters", "equation": "[Zn(H₂O)₆]²⁺ + CH₄N₂O ⇌ [Zn(CH₄N₂O)(H₂O)₅]²⁺ + H₂O", "known_error": "Against 553 binding constants that were measured, or follow from measured constants, ωB97M-V's values with 12 outer waters were 2.5 powers of ten off on average (50% of their mean size), with a mean error of +1.8. The other methods' average misses were: PBE0-D3(BJ) 3.3, r²SCAN-D4 2.9, CCSD(T) 2.5 (on 131). Between like-charged cases that differ only in the ion or the ligand, the 2741 changes were off by 67% of their measured mean size, and 92% of the 1754 of a power of ten or more had the right sign. Within one oxidation state, the 2708 changes were off by 67% of their measured mean size, and 92% of the 1736 of a power of ten or more had the right sign. The check of ωB97M-V, whose marks were 2 powers of ten, 50% and 85%, was missed. For the 270 with a ligand that we class, like this one, as binding by one donor, the mean error was +0.3, with a standard deviation of 1.9. For the 78 with this case's charges, the mean error was +2.4, with a standard deviation of 1.8. For the 45 with this ion, the mean error was +2.7, with a standard deviation of 2.1. Too few have this ligand to give an error for those.", "scatter": "Independent searches of one solute's outer waters scatter by about 6 kJ/mol, which here is a standard deviation of about 1.3 in the value.", "log₁₀ K of binding": {"ωB97M-V": 0.4, "PBE0-D3(BJ)": 0.7, "r²SCAN-D4": 0.6, "CCSD(T)": 0.1}, "agreement": "The 4 methods agree in sign, and span 0.6. They share the structures and the model of the water, whose errors aren't in that spread."}, {"model": "with no outer waters", "equation": "[Zn(H₂O)₆]²⁺ + CH₄N₂O ⇌ [Zn(CH₄N₂O)(H₂O)₅]²⁺ + H₂O", "known_error": "Against 553 binding constants that were measured, or follow from measured constants, ωB97M-V's values with no outer waters were 9.3 powers of ten off on average (185% of their mean size), with a mean error of +9.3. The other methods' average misses were: PBE0-D3(BJ) 10.0, r²SCAN-D4 10.1, LC-ωPBE-D3(BJ) 10.4, CCSD(T) 9.1 (on 188). Between like-charged cases that differ only in the ion or the ligand, the 2741 changes were off by 121% of their measured mean size, and 93% of the 1754 of a power of ten or more had the right sign. Within one oxidation state, the 2708 changes were off by 120% of their measured mean size, and 93% of the 1736 of a power of ten or more had the right sign. The check of ωB97M-V, whose marks were 2 powers of ten, 50% and 85%, was missed. For the 270 with a ligand that we class, like this one, as binding by one donor, the mean error was +6.9, with a standard deviation of 5.1. For the 78 with this case's charges, the mean error was +4.3, with a standard deviation of 3.5. For the 45 with this ion, the mean error was +8.0, with a standard deviation of 5.3. Too few have this ligand to give an error for those.", "log₁₀ K of binding": {"ωB97M-V": 0.4, "PBE0-D3(BJ)": 0.5, "r²SCAN-D4": 0.4, "LC-ωPBE-D3(BJ)": 0.4, "CCSD(T)": 0.1}, "agreement": "The 5 methods agree in sign, and span 0.4. They share the structures and the model of the water, whose errors aren't in that spread.", "in_another_continuum": {"ωB97M-V in C-PCM": 1.3}}], "free_energy's_parts_kJ_per_mol": {"ωB97M-V energy in a vacuum": -126.9, "ωB97M-V SMD solvation": 103.6, "B3LYP-D4 nuclear motion, with spin and symmetry": 20.8, "total with no outer waters": -2.5, "ωB97M-V change to the model with outer waters": 0.1, "total with 12 outer waters": -2.4}, "species": [{"species": "[Zn(H₂O)₆]²⁺", "spin": "singlet", "coordination_number": 6, "shape": "octahedral", "bonds_to_the_centre": [{"donor": "H₂O", "B3LYP-D4_lengths_Å": [2.12, 2.12, 2.121, 2.125, 2.128, 2.128], "ωB97M-V_bond_orders": [0.11, 0.11, 0.11, 0.11, 0.11, 0.11]}], "ωB97M-V_charges_e": {"Zn": 1.58, "H₂O, on average": 0.07}, "most_positive_proton": {"on": "O", "ωB97M-V_charge_e": 0.436, "B3LYP-D4_bond_length_Å": 0.971}, "ωB97M-V_levels_eV": {"highest filled": -12.048, "lowest empty": 0.319}, "ωB97M-V_dipole_D": 6.14, "ωB97M-V_SMD_solvation_energy_kJ_per_mol": -912.2, "CCSD_T1_diagnostic": 0.0096, "B3LYP-D4_zero_point_energy_kJ_per_mol": 382.4, "B3LYP-D4_symmetric_stretch_of_the_bonds_to_the_centre_cm⁻¹": 347, "symmetry_number": 24, "searched": {"relaxations by the learned potential": 264, "constitutions ranked by DFT": 9, "forms that DFT began to relax": 6}, "other_forms": [{"form": "[Zn(H₂O)₅]²⁺", "spin": "singlet", "shape": "trigonal bipyramidal", "donors": {"H₂O": 5}, "free_energy_above_it_with_no_outer_waters_kJ_per_mol": {"ωB97M-V": 15.4, "PBE0-D3(BJ)": 12.4, "r²SCAN-D4": 18.5, "LC-ωPBE-D3(BJ)": 10.0}}], "its_clusters_with_outer_waters": [{"hydrogen_bonds_given_to_the_outer_waters": 12, "hydrogen_bonds_taken_from_them": 5, "ωB97M-V_charge_on_them_e": 0.56, "B3LYP-D4_bonds_to_the_centre_Å": {"H₂O": [2.102, 2.126, 2.15, 2.161, 2.169, 2.171]}, "ωB97M-V_chemical_potential_less_that_with_no_outer_waters_kJ_per_mol": -14.2}, {"hydrogen_bonds_given_to_the_outer_waters": 12, "hydrogen_bonds_taken_from_them": 5, "ωB97M-V_charge_on_them_e": 0.54, "B3LYP-D4_bonds_to_the_centre_Å": {"H₂O": [2.125, 2.137, 2.139, 2.141, 2.162, 2.184]}, "ωB97M-V_chemical_potential_less_that_with_no_outer_waters_kJ_per_mol": -15.3}, {"hydrogen_bonds_given_to_the_outer_waters": 11, "hydrogen_bonds_taken_from_them": 4, "ωB97M-V_charge_on_them_e": 0.56, "B3LYP-D4_bonds_to_the_centre_Å": {"H₂O": [2.119, 2.123, 2.126, 2.138, 2.162, 2.198]}, "ωB97M-V_chemical_potential_less_that_with_no_outer_waters_kJ_per_mol": -17.9}]}, {"species": "CH₄N₂O", "spin": "singlet", "most_positive_proton": {"on": "N", "ωB97M-V_charge_e": 0.345, "B3LYP-D4_bond_length_Å": 1.014}, "ωB97M-V_most_negative_donor's_charge_e": -0.74, "ωB97M-V_levels_eV": {"highest filled": -10.119, "lowest empty": 1.067}, "ωB97M-V_dipole_D": 6.55, "ωB97M-V_SMD_solvation_energy_kJ_per_mol": -63.9, "CCSD_T1_diagnostic": 0.0142, "B3LYP-D4_zero_point_energy_kJ_per_mol": 162.2, "symmetry_number": 2, "searched": {"relaxations by the learned potential": 132, "constitutions ranked by DFT": 1, "forms that DFT began to relax": 2}, "its_clusters_with_outer_waters": [{"hydrogen_bonds_given_to_the_outer_waters": 4, "hydrogen_bonds_taken_from_them": 3, "ωB97M-V_charge_on_them_e": -0.08, "ωB97M-V_chemical_potential_less_that_with_no_outer_waters_kJ_per_mol": 9.9}, {"hydrogen_bonds_given_to_the_outer_waters": 2, "hydrogen_bonds_taken_from_them": 3, "ωB97M-V_charge_on_them_e": -0.14, "ωB97M-V_chemical_potential_less_that_with_no_outer_waters_kJ_per_mol": 6.2}, {"hydrogen_bonds_given_to_the_outer_waters": 1, "hydrogen_bonds_taken_from_them": 3, "ωB97M-V_charge_on_them_e": -0.14, "ωB97M-V_chemical_potential_less_that_with_no_outer_waters_kJ_per_mol": 19.6}]}, {"species": "[Zn(CH₄N₂O)(H₂O)₅]²⁺", "spin": "singlet", "coordination_number": 6, "shape": "octahedral", "opposite_each_other": ["H₂O and H₂O", "H₂O and H₂O", "H₂O and carbonyl O of CH₄N₂O"], "bonds_to_the_centre": [{"donor": "carbonyl O of CH₄N₂O", "B3LYP-D4_lengths_Å": [2.046], "ωB97M-V_bond_orders": [0.14]}, {"donor": "H₂O", "B3LYP-D4_lengths_Å": [2.13, 2.131, 2.138, 2.139, 2.163], "ωB97M-V_bond_orders": [0.11, 0.11, 0.11, 0.1, 0.1]}], "ωB97M-V_charges_e": {"Zn": 1.57, "CH₄N₂O": 0.07, "H₂O, on average": 0.07}, "most_positive_proton": {"on": "O", "ωB97M-V_charge_e": 0.436, "B3LYP-D4_bond_length_Å": 0.972}, "ωB97M-V_levels_eV": {"highest filled": -10.396, "lowest empty": 0.345}, "ωB97M-V_dipole_D": 6.5, "ωB97M-V_SMD_solvation_energy_kJ_per_mol": -841.6, "CCSD_T1_diagnostic": 0.011, "B3LYP-D4_zero_point_energy_kJ_per_mol": 488.5, "symmetry_number": 4, "searched": {"relaxations by the learned potential": 176, "constitutions ranked by DFT": 21, "forms that DFT began to relax": 9}, "other_forms": [{"form": "[Zn(CH₄N₂O)(H₂O)₄]²⁺", "spin": "singlet", "shape": "trigonal bipyramidal", "donors": {"carbonyl O of CH₄N₂O": 1, "H₂O": 4}, "free_energy_above_it_with_no_outer_waters_kJ_per_mol": {"ωB97M-V": 13.1, "PBE0-D3(BJ)": 9.7, "r²SCAN-D4": 15.8, "LC-ωPBE-D3(BJ)": 6.4}}], "B3LYP-D4_harmonic_wavenumbers_cm⁻¹": "32 41 49 74 84 96 102 108 114 126 130 134 137 148 152 173 177 202 212 225 281 294 309 334 361 385 405 412 418 428 465 529 534 548 561 564 586 616 657 778 1034 1056 1139 1485 1559 1575 1575 1577 1580 1583 1606 1632 3496 3569 3654 3698 3744 3749 3750 3750 3751 3821 3825 3826 3827 3827", "B3LYP-D4_atoms_Å": "Zn 0.000 0.000 0.000; N -0.058 3.056 1.528; C -1.050 2.205 1.844; N -1.909 2.550 2.823; O -1.191 1.092 1.255; H 0.016 3.968 1.969; H 0.525 2.842 0.720; H -1.846 3.442 3.303; H -2.646 1.903 3.081; O 1.037 1.697 -0.850; O -1.508 0.088 -1.502; O -0.857 -1.830 0.703; O 1.205 -1.229 -1.268; O 1.516 -0.178 1.487; H 2.404 -0.376 1.146; H 1.987 1.561 -1.007; H 1.408 -0.846 -2.137; H -2.065 0.883 -1.468; H -1.813 -1.900 0.548; H 0.823 -2.102 -1.452; H -1.191 0.031 -2.418; H 1.624 0.603 2.054; H 0.676 2.017 -1.693; H -0.741 -1.976 1.656", "its_clusters_with_outer_waters": [{"hydrogen_bonds_given_to_the_outer_waters": 10, "hydrogen_bonds_taken_from_them": 5, "ωB97M-V_charge_on_them_e": 0.47, "B3LYP-D4_bonds_to_the_centre_Å": {"carbonyl O of CH₄N₂O": [2.143], "H₂O": [2.113, 2.128, 2.133, 2.168, 2.168]}, "ωB97M-V_chemical_potential_less_that_with_no_outer_waters_kJ_per_mol": -12.9}], "the_first_cluster's_B3LYP-D4_atoms_Å": "Zn 0.000 0.000 0.000; N -0.521 3.425 0.272; C -0.781 2.717 1.401; N -1.196 3.384 2.490; O -0.684 1.455 1.417; H -0.408 4.434 0.346; H 0.058 2.939 -0.424; H -1.280 4.396 2.492; H -1.452 2.870 3.327; O 0.945 1.501 -1.177; O -1.753 0.180 -1.202; O -0.994 -1.446 1.177; O 0.786 -1.557 -1.288; O 1.798 -0.251 1.185; H 2.152 -1.152 1.002; H 1.913 1.512 -1.000; H 1.500 -1.252 -1.900; H -2.236 1.045 -1.144; H -1.671 -1.944 0.672; H 0.139 -2.082 -1.820; H -1.603 0.018 -2.171; H 1.625 -0.264 2.165; H 0.864 1.363 -2.162; H -0.449 -2.106 1.670; O -1.363 -0.481 -3.794; H -1.306 -1.446 -3.623; H -2.130 -0.336 -4.399; O 2.361 -2.880 0.490; H 1.806 -2.613 -0.282; H 3.174 -3.266 0.134; O -1.224 0.433 3.914; H -1.119 0.703 2.972; H -1.911 -0.251 3.905; O 0.653 -3.139 2.576; H 0.382 -4.024 2.862; H 1.341 -3.266 1.881; O -3.495 0.089 -5.434; H -3.323 -0.071 -6.375; H -4.296 -0.424 -5.242; O 2.935 -0.625 -2.706; H 3.617 -1.247 -2.998; H 3.341 -0.085 -1.990; O -1.116 -2.967 -2.640; H -1.001 -3.899 -2.880; H -1.848 -2.930 -1.979; O 3.555 0.995 -0.532; H 4.284 1.573 -0.260; H 3.169 0.615 0.288; O 0.933 0.996 -3.811; H 1.678 0.375 -3.677; H 0.133 0.425 -3.907; O 1.297 -0.703 3.810; H 0.404 -0.313 3.961; H 1.109 -1.635 3.571; O -2.871 -2.265 -0.676; H -3.825 -2.397 -0.566; H -2.741 -1.313 -0.894; O -3.037 2.566 -1.042; H -2.289 3.103 -0.711; H -3.244 2.932 -1.915"}], "run_times": ["a search by a learned potential (OrbMol-v2, with a cheap continuum), with single points by B3LYP-D4 in C-PCM water in PySCF, 3 runs (3 to 22 atoms): 18 to 226 s each on 8 vCPUs (AMD EPYC).", "relaxation of the likeliest forms by B3LYP-D4 in C-PCM water, in PySCF, 2 runs (19 to 24 atoms): 412 to 1,357 s each on 8 vCPUs (AMD EPYC).", "a search by a learned potential (OrbMol-v2, with a cheap continuum), with single points and forces by B3LYP-D4 in C-PCM water in PySCF, 2 runs (19 to 24 atoms): 164 to 818 s each on 8 vCPUs (AMD EPYC).", "relaxation of the likeliest forms by B3LYP-D4 in C-PCM water, in PySCF, 2 runs (3 to 8 atoms): 17 to 35 s each on 4 vCPUs (AMD EPYC).", "vibrations by B3LYP-D4 in C-PCM water, in PySCF, 2 runs (3 to 8 atoms): 5 to 46 s each on 4 vCPUs (AMD EPYC, Intel Xeon).", "def2-TZVPD single points in PySCF, in four functionals in SMD water, and in ωB97M-V also in C-PCM and a vacuum, 9 runs (3 to 24 atoms): 11 to 896 s each on 4 vCPUs (AMD EPYC, Intel Xeon).", "vibrations by B3LYP-D4 in C-PCM water, in PySCF, 4 runs (16 to 24 atoms): 155 to 537 s each on 16 vCPUs (AMD EPYC).", "a search of outer waters by a learned potential (OrbMol-v2, with a cheap continuum), 7 runs (44 to 60 atoms): 619 to 1,757 s each on 32 vCPUs (AMD EPYC).", "relaxation with outer waters by B3LYP-D4 in C-PCM water, in PySCF, 7 runs (44 to 60 atoms): 217 to 980 s each on 16 vCPUs (AMD EPYC, Intel Xeon).", "vibrations with outer waters by B3LYP-D4 in C-PCM water, in PySCF, 12 runs (44 to 60 atoms): 1,134 to 2,553 s each on 32 vCPUs (AMD EPYC, Intel Xeon).", "def2-TZVPD single points in PySCF, in three functionals in SMD water, 3 runs (55 atoms): 1,024 to 1,275 s each on 16 vCPUs (AMD EPYC, Intel Xeon).", "def2-TZVPD single points in PySCF, in three functionals in SMD water, 3 runs (44 atoms): 898 to 1,211 s each on 8 vCPUs (AMD EPYC, Intel Xeon).", "def2-TZVPD single points in PySCF, in three functionals in SMD water (60 atoms): 885 s on 32 vCPUs (AMD EPYC)."]}